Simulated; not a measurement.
{"formula": "CaIrO3", "space_group": "Cmcm", "property": "relaxed structure and ground state", "method": {"name": "PBE", "program": "dft", "in_general": "The crystal is relaxed with density functional theory in a plane-wave PAW code, using PBE, a GGA functional, with spin. DFT starts from a learned potential's guess (PET-MAD or PET-OMat) where that lies near the starting structure, and from the starting structure too where the guess goes far. A few collinear magnetic orders are tried wherever a moment survives, and the relaxation keeps the starting symmetry unless such an order lowers it. All this is at 0 K, for perfectly ordered crystals, without zero-point energy, spin–orbit coupling, a Hubbard U or long-range dispersion forces.", "caveats": ["The ground state's runs didn't search the filling of the open d or f shell, so a state of lower energy, perhaps with a gap, may have been missed."]}, "structure": {"cell": {"a": 3.204, "b": 9.865, "c": 7.338}, "sites": [["Ca", "4c", 0, 0.2491, 0.25], ["Ir", "4a", 0, 0, 0], ["O", "4c", 0, 0.922, 0.25], ["O", "8f", 0, 0.3749, 0.5498]], "relaxed_in": "PBE", "starting_structure": "a measured one from the Crystallography Open Database", "before_relaxation": {"space_group": "Cmcm", "cell": {"a": 3.136, "b": 9.884, "c": 7.299}, "sites": [["Ca", "4c", 0, 0.2504, 0.25], ["Ir", "4a", 0, 0, 0], ["O", "4c", 0, 0.925, 0.25], ["O", "8f", 0, 0.3728, 0.5504]]}}, "values": {"volume_Å3_per_atom": 11.6, "density_g_per_cm3": 8.03, "formation_energy_eV_per_atom": -1.678, "band_gap_eV": 0.0, "magnetic_order": "antiferromagnetic", "net_spin_moment_μB_per_formula_unit": 0.0, "largest_atomic_spin_moment_μB": 0.34}, "measured": ["Measured at 293 K: a = 3.136 Å, b = 9.884 Å and c = 7.299 Å (Martin et al., American Mineralogist, 2007; COD 9010357). The relaxed volume is 2.5% larger. In the measured cell, the relaxed fractional coordinates put every atom within 0.03 Å of its measured place."], "notes_on_the_results": {"notes": ["Relaxed CaIrO₃: space group Cmcm, 10 atoms in the primitive cell, 11.60 Å³ per atom, 8.03 g/cm³", "Neighbours: Ca has 8 O (2 at 2.34, 4 at 2.49 and 2 at 2.53 Å) [1 more O at 3.23 Å]. Ir has 6 O (2 at 1.99 and 4 at 2.06 Å) [IrO₆ octahedron, angles 78 to 102°]. O1 has 2 Ir at 1.99 Å (134° apart) and 2 Ca at 2.34 Å. O2 has 2 Ir at 2.06 Å (102° apart) and 3 Ca (2 at 2.49 and 1 at 2.53 Å). The shortest Ca–Ir distance is 3.07 Å, Ca–Ca 3.20 Å and Ir–Ir 3.20 Å.", "Formation energy: −1.678 eV per atom, from fcc Ca (space group Fm-3m), fcc Ir (space group Fm-3m) and O₂ molecules.", "Magnetism: antiferromagnetic, with no net moment. Spins are parallel out to 3.20 Å, and opposed in half of the Ir–Ir pairs at 3.67 Å and in half at 4.87 Å. The spins form (001) layers 3.7 Å apart, two up and two down. The moments within atomic spheres, whose radii are about 0.4 of each atom's shortest bond and so grow with it, are Ir ±0.34; O1 ±0.11 and 0.00; O2 ±0.07 μB.", "This is the lowest state found from 11 collinear starts. On the structure relaxed from parallel spins, rougher runs with fewer k-points give the states these energies in meV per Ir, by the share of Ir–Ir pairs that are opposed: none at 3.21 Å, half at 3.67 Å and all at 5.18 Å, −7.2; this order (none at 3.21 Å, half at 3.67 Å and none at 5.18 Å), −4.0; none at 3.21 Å, all at 3.67 Å and none at 5.18 Å, −0.4; none at 3.21 Å, none at 3.67 Å and all at 5.18 Å, 0.0; parallel, 0; all at 3.21 Å, half at 3.67 Å and half at 5.18 Å (0.2 μB on Ir), +12.2. With each relaxed and with the full k-points, this state lies 7.6 meV per Ir below parallel spins. The order that is lowest in the list ends 0.2 meV per Ir above this one. The list leaves out further states, from +7.6 up.", "Band gap (PBE): none, so it is a metal. The density of states at the Fermi level, averaged over about 0.1 eV, is 0.38 per eV per atom."]}, "run_times": {"this_calculation": ["PBE single point, 17 runs: from 4 s (10 atoms, 162 k-points, light settings) to 24 s (10 atoms, 768 k-points, spin-polarised) on 4 vCPUs (AMD EPYC), summing to 3.2 min.", "PBE single point, 3 runs (spin-polarised): from 19 s to 32 s (both of those: 20 atoms, 384 k-points) on 16 vCPUs, summing to 72 s.", "PBE relaxation, 7 runs: from 5 s (10 atoms, 324 k-points, spin-polarised, 5 steps) to 38 s (20 atoms, 192 k-points, spin-polarised, 5 steps) on 16 vCPUs, summing to 2.2 min.", "PBE relaxation (10 atoms, 324 k-points, 6 steps): 10 s on 4 vCPUs (AMD EPYC).", "PBE single point, 2 runs (40 atoms, 48 k-points, spin-polarised, light settings): 80 s to 2.3 min each on 16 vCPUs (AMD EPYC).", "PBE single point with band energies (20 atoms, 384 k-points, bands at 188 k-points, spin-polarised): 46 s on 16 vCPUs (AMD EPYC).", "Together these used 2.3 vCPU-hours."]}}